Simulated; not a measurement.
{"material": "amorphous Si₀.₇Hf₀.₃O₂ on SiGe", "family": "amorphous insulators on silicon, germanium and other cubic channels", "design": {"channel": "SiGe", "host": "Si", "guest": "Hf", "share": 0.3, "nitrogen": 0}, "what": "one periodic stack of amorphous Si₀.₇Hf₀.₃O₂ and SiGe(001), with two interfaces", "formula": "Hf13Ge44O102Si74", "method": "A stack is periodic, with two abrupt interfaces on SiGe(001), and has no native oxide, interlayer, hydrogen or fixed charge. The insulator has just enough extra anions to take the electrons of the faces' cut bonds. The channel is an unstrained, ordered cell of eight atoms, and not a random alloy. The insulator was melted and quenched between the faces by the learned potential PET-MAD, with every mass set to 25 u, under restraints that keep the channel whole, its back bonds free of anions, the anions apart and the film unpolarised. Then r²SCAN relaxed it for up to about eight steps at one k-point, with the channel's inner planes held, and lined up the two sides by the potentials at their atoms. The insulator's edges are medians over 6 cells of the glass alone, which PET-MAD quenched and r²SCAN relaxed. They are from PBE0 with 1/ε∞ of exact exchange, in one snapshot of PET-MAD's zero-point and 300 K vibrations. The channel's edges are HSE06's at r²SCAN's lattice, with the valence edge raised as spin–orbit coupling raises r²SCAN's. The code is our DFT code, but for the channel's lattice and spin–orbit shift and the glass's ε∞, which are VASP's.", "check_against_measurements": {"summary": "This method failed its check, against internal photoemission from one group on 12 channels and photoemission from seven groups on silicon. Between channels, a change in the insulator's conduction edge over the channel's valence edge was 0.68 eV off (root mean square), where 0.5 was allowed and predicting no change gives 0.70. A change of insulator was 0.69 eV off for electrons, against 0.64, and 0.87 for holes, against 0.92. Without silica, both were about twice as far off as predicting no change. Against internal photoemission, the conduction edges of insulators other than silica lay 0.5 eV too low on silicon, on average, and 0.5 eV too high on germanium. Barriers for holes were 0.7 eV too high on average, and Al₂O₃'s and HfO₂'s on silicon 0.9 to 2.3 eV too high. Nine of the alloy channels weren't compared, SiGe among them. The channel's gap, which the barrier for electrons subtracts, is unchecked, as are the density, the permittivity and the bonds.", "properties": {}}, "caveats": ["The potential feels no long-range field, and it sets where the ions near the interface end up, and so the interface's dipole. Melting eight pairs again in r²SCAN moved their mean barriers by up to 0.7 eV, and the standard errors leave that out.", "A stack has a gap if r²SCAN gives it over 0.3 eV at its one k-point. The others are averaged in, and the mean is unsound if they are the majority.", "By our own rule, a cell is partly crystallised if its cations' strongest Bragg peak is over half a perfect crystal's. Glassy ones have 0.15 to 0.4 of it, and some lie between.", "The hybrid's gaps of these glasses can miss those of real films by about 2 eV either way. Silica's is 9.9 eV against a measured 8.9 (Afanas'ev and Stesmans, 2000)."], "this_stack": {"electron_barrier_ev": 2.881, "hole_barrier_ev": 4.686, "r2scan_gap_at_one_k_point_ev": 1.059}, "mean_of_all_stacks": {"electron_barrier_ev": 2.915, "hole_barrier_ev": 4.651, "percent_with_a_gap": 90.0}, "partly_crystallised": false, "strongest_bragg_peak_of_the_cations": 0.203, "mean_atom_of_the_channel_faces": {"bonds_to_insulator_anions": 2.062, "bonds_to_insulator_cations": 0.0, "bonds_along_the_face": 0.0, "share_with_under_four_bonds": 0.0}, "largest_force_left_ev_angstrom": 0.205, "quench_ps": 13.8, "structure_from_learned_potential": {"lattice_angstrom": [[11.106, 0.0, 0.0], [0.0, 11.106, 0.0], [0.0, 0.0, 33.734]], "sites_fractional": [["Si", 0.961, 0.9713, 0.4175], ["Ge", 0.2555, 0.2743, 0.4126], ["Si", 0.9694, 0.4661, 0.4078], ["Ge", 0.2909, 0.7522, 0.4158], ["Si", 0.5022, 0.9626, 0.4258], ["Ge", 0.7491, 0.2639, 0.3963], ["Si", 0.5596, 0.557, 0.4103], ["Ge", 0.7653, 0.7623, 0.3994], ["Si", 0.1196, 0.3743, 0.3684], ["Ge", 0.3977, 0.1271, 0.3813], ["Si", 0.1255, 0.8743, 0.3798], ["Ge", 0.3976, 0.6297, 0.368], ["Si", 0.6168, 0.3968, 0.3655], ["Ge", 0.8806, 0.1116, 0.369], ["Si", 0.6183, 0.886, 0.3698], ["Ge", 0.8952, 0.6244, 0.3667], ["Si", 0.0019, 0.2454, 0.3287], ["Ge", 0.2529, 0.0063, 0.3362], ["Si", 0.0169, 0.7573, 0.3304], ["Ge", 0.2511, 0.5043, 0.3305], ["Si", 0.5009, 0.2513, 0.331], ["Ge", 0.7454, 0.0021, 0.3279], ["Si", 0.5083, 0.7575, 0.3272], ["Ge", 0.7537, 0.509, 0.3267], ["Si", 0.1223, 0.125, 0.2881], ["Ge", 0.3778, 0.375, 0.2881], ["Si", 0.1223, 0.625, 0.2881], ["Ge", 0.3778, 0.875, 0.2881], ["Si", 0.6223, 0.125, 0.2881], ["Ge", 0.8778, 0.375, 0.2881], ["Si", 0.6223, 0.625, 0.2881], ["Ge", 0.8778, 0.875, 0.2881], ["Si", 0.0027, 0.0, 0.2469], ["Ge", 0.2472, 0.25, 0.2469], ["Si", 0.0027, 0.5, 0.2469], ["Ge", 0.2472, 0.75, 0.2469], ["Si", 0.5027, 0.0, 0.2469], ["Ge", 0.7472, 0.25, 0.2469], ["Si", 0.5027, 0.5, 0.2469], ["Ge", 0.7472, 0.75, 0.2469], ["Si", 0.1223, 0.375, 0.2058], ["Ge", 0.3778, 0.125, 0.2058], ["Si", 0.1223, 0.875, 0.2058], ["Ge", 0.3778, 0.625, 0.2058], ["Si", 0.6223, 0.375, 0.2058], ["Ge", 0.8778, 0.125, 0.2058], ["Si", 0.6223, 0.875, 0.2058], ["Ge", 0.8778, 0.625, 0.2058], ["Si", 0.0027, 0.25, 0.1646], ["Ge", 0.2472, 0.0, 0.1646], ["Si", 0.0027, 0.75, 0.1646], ["Ge", 0.2472, 0.5, 0.1646], ["Si", 0.5027, 0.25, 0.1646], ["Ge", 0.7472, 0.0, 0.1646], ["Si", 0.5027, 0.75, 0.1646], ["Ge", 0.7472, 0.5, 0.1646], ["Si", 0.1223, 0.125, 0.1235], ["Ge", 0.3778, 0.375, 0.1235], ["Si", 0.1223, 0.625, 0.1235], ["Ge", 0.3778, 0.875, 0.1235], ["Si", 0.6223, 0.125, 0.1235], ["Ge", 0.8778, 0.375, 0.1235], ["Si", 0.6223, 0.625, 0.1235], ["Ge", 0.8778, 0.875, 0.1235], ["Si", 0.0023, 0.0026, 0.0843], ["Ge", 0.255, 0.2434, 0.0814], ["Si", 0.0024, 0.5007, 0.0801], ["Ge", 0.2492, 0.7457, 0.0813], ["Si", 0.5017, 0.9961, 0.0815], ["Ge", 0.7552, 0.2465, 0.0842], ["Si", 0.5036, 0.4994, 0.0811], ["Ge", 0.7431, 0.7479, 0.0826], ["Si", 0.1279, 0.3671, 0.0418], ["Ge", 0.3878, 0.1213, 0.0369], ["Si", 0.1132, 0.875, 0.0439], ["Ge", 0.3941, 0.6398, 0.0388], ["Si", 0.6308, 0.3634, 0.0434], ["Ge", 0.8937, 0.1354, 0.0425], ["Si", 0.6054, 0.8558, 0.0406], ["Ge", 0.8744, 0.6339, 0.039], ["Si", 0.0378, 0.2314, 0.9964], ["Ge", 0.2277, 0.0061, 0.0029], ["Si", 0.9613, 0.7995, 0.0011], ["Ge", 0.2525, 0.504, 0.0048], ["Si", 0.5552, 0.2128, 0.0008], ["Ge", 0.7476, 0.9984, 0.0159], ["Si", 0.5634, 0.7121, 0.9819], ["Ge", 0.7363, 0.5027, 0.9995], ["O", 0.5622, 0.4117, 0.9003], ["O", 0.282, 0.6446, 0.4565], ["O", 0.8374, 0.8998, 0.6791], ["O", 0.9513, 0.9647, 0.5462], ["O", 0.5568, 0.325, 0.5031], ["O", 0.7355, 0.9061, 0.5241], ["Si", 0.3876, 0.5009, 0.8306], ["Hf", 0.505, 0.1647, 0.5816], ["Si", 0.092, 0.0184, 0.7839], ["O", 0.1221, 0.5826, 0.9854], ["O", 0.2879, 0.3951, 0.8283], ["O", 0.6751, 0.421, 0.7141], ["O", 0.1657, 0.9662, 0.5788], ["Si", 0.793, 0.6359, 0.7402], ["O", 0.1611, 0.2719, 0.7422], ["O", 0.7888, 0.6861, 0.8989], ["O", 0.092, 0.5573, 0.6691], ["Si", 0.2735, 0.6943, 0.8799], ["O", 0.6513, 0.1061, 0.9904], ["Hf", 0.9606, 0.2618, 0.6339], ["O", 0.5292, 0.4783, 0.8248], ["O", 0.2398, 0.4857, 0.7325], ["Hf", 0.0366, 0.0075, 0.8647], ["O", 0.5437, 0.0369, 0.5429], ["O", 0.1954, 0.0031, 0.8913], ["Si", 0.6094, 0.281, 0.9152], ["O", 0.5781, 0.5312, 0.6524], ["O", 0.1018, 0.3141, 0.6612], ["Si", 0.8469, 0.8659, 0.5532], ["O", 0.1148, 0.045, 0.7375], ["O", 0.5318, 0.1354, 0.7255], ["O", 0.4657, 0.8449, 0.7979], ["O", 0.0254, 0.4344, 0.7764], ["O", 0.2465, 0.9098, 0.9614], ["O", 0.1906, 0.9217, 0.7981], ["O", 0.9645, 0.9688, 0.802], ["Hf", 0.3031, 0.7878, 0.7914], ["O", 0.4869, 0.2986, 0.775], ["Hf", 0.6531, 0.45, 0.6043], ["O", 0.6708, 0.9649, 0.9191], ["O", 0.7789, 0.5442, 0.5789], ["O", 0.2805, 0.1247, 0.6871], ["Si", 0.0739, 0.6302, 0.9436], ["O", 0.5316, 0.4807, 0.563], ["Si", 0.2213, 0.144, 0.7296], ["O", 0.9286, 0.7112, 0.6442], ["Si", 0.6809, 0.2713, 0.4854], ["O", 0.9478, 0.4929, 0.5273], ["O", 0.6983, 0.916, 0.8152], ["O", 0.2164, 0.7078, 0.8372], ["Si", 0.9265, 0.4087, 0.4896], ["O", 0.1516, 0.739, 0.6169], ["O", 0.3933, 0.8684, 0.4341], ["O", 0.2966, 0.4129, 0.4352], ["O", 0.994, 0.0561, 0.4552], ["O", 0.8682, 0.3626, 0.41], ["Si", 0.0606, 0.0532, 0.5601], ["O", 0.8414, 0.0619, 0.7341], ["O", 0.8293, 0.4641, 0.8726], ["Hf", 0.0855, 0.4216, 0.7083], ["Si", 0.8163, 0.4186, 0.6938], ["O", 0.6942, 0.7562, 0.9686], ["Hf", 0.6195, 0.41, 0.7805], ["O", 0.6425, 0.9222, 0.7371], ["O", 0.9592, 0.1441, 0.887], ["O", 0.7842, 0.3738, 0.4895], ["Hf", 0.8005, 0.9206, 0.7678], ["O", 0.1192, 0.1055, 0.5196], ["O", 0.473, 0.5285, 0.7272], ["Si", 0.0527, 0.6398, 0.6326], ["Si", 0.0735, 0.1604, 0.4785], ["O", 0.6631, 0.2333, 0.4394], ["Si", 0.4604, 0.3938, 0.5328], ["Hf", 0.9196, 0.3032, 0.9032], ["Si", 0.5481, 0.023, 0.9013], ["O", 0.4678, 0.6985, 0.9454], ["O", 0.8608, 0.8679, 0.4283], ["O", 0.8956, 0.1255, 0.6596], ["Hf", 0.8833, 0.4388, 0.8142], ["O", 0.4585, 0.9537, 0.6859], ["O", 0.6753, 0.0611, 0.674], ["Si", 0.5901, 0.5424, 0.6987], ["O", 0.3739, 0.577, 0.8751], ["Hf", 0.4642, 0.5202, 0.9336], ["Si", 0.3548, 0.0246, 0.6611], ["Si", 0.4666, 0.1583, 0.767], ["Si", 0.2999, 0.939, 0.9175], ["O", 0.1875, 0.1906, 0.451], ["Si", 0.8976, 0.8515, 0.6391], ["O", 0.9828, 0.5438, 0.919], ["O", 0.8111, 0.3934, 0.6461], ["O", 0.327, 0.4524, 0.9605], ["O", 0.308, 0.7185, 0.7366], ["O", 0.5827, 0.5585, 0.9845], ["Si", 0.3408, 0.5786, 0.7432], ["O", 0.9841, 0.4954, 0.4545], ["O", 0.989, 0.2977, 0.9573], ["O", 0.8691, 0.5503, 0.7093], ["O", 0.023, 0.925, 0.6352], ["O", 0.7529, 0.2664, 0.9163], ["O", 0.9913, 0.7481, 0.9559], ["O", 0.3243, 0.1262, 0.7638], ["O", 0.812, 0.8733, 0.6004], ["O", 0.3994, 0.2832, 0.557], ["Hf", 0.1413, 0.319, 0.8038], ["O", 0.5602, 0.1655, 0.8911], ["O", 0.1104, 0.1387, 0.8125], ["O", 0.7173, 0.1432, 0.5064], ["O", 0.4942, 0.528, 0.4517], ["O", 0.7802, 0.4882, 0.9486], ["O", 0.3576, 0.4697, 0.5089], ["O", 0.36, 0.5907, 0.7926], ["O", 0.4147, 0.0956, 0.6249], ["O", 0.7567, 0.325, 0.8027], ["O", 0.0161, 0.1664, 0.5874], ["O", 0.8658, 0.9081, 0.9839], ["O", 0.1289, 0.1233, 0.9844], ["Si", 0.5559, 0.9438, 0.8171], ["O", 0.9965, 0.2809, 0.488], ["O", 0.6645, 0.655, 0.717], ["Si", 0.9063, 0.5868, 0.5613], ["O", 0.8572, 0.7561, 0.7536], ["O", 0.5823, 0.9836, 0.4658], ["Si", 0.5781, 0.0103, 0.706], ["O", 0.2625, 0.9214, 0.6478], ["O", 0.527, 0.0781, 0.8008], ["O", 0.4246, 0.0112, 0.9274], ["O", 0.0137, 0.3476, 0.847], ["O", 0.9165, 0.33, 0.7098], ["O", 0.5172, 0.9466, 0.8627], ["Si", 0.3517, 0.5158, 0.4636], ["Hf", 0.7991, 0.8463, 0.9262], ["O", 0.0135, 0.5626, 0.5936], ["O", 0.6664, 0.6505, 0.4227], ["O", 0.1839, 0.6546, 0.9145], ["O", 0.7672, 0.5509, 0.7801], ["Si", 0.8362, 0.5567, 0.9103], ["O", 0.3356, 0.8169, 0.8934], ["O", 0.8938, 0.7272, 0.5457], ["Si", 0.1543, 0.8854, 0.6189], ["Si", 0.6452, 0.0142, 0.5097], ["Si", 0.8149, 0.0433, 0.6876], ["O", 0.5392, 0.2838, 0.9589], ["O", 0.9349, 0.8946, 0.8914], ["O", 0.6349, 0.2737, 0.5979]]}, "structure_after_r2scan": {"lattice_angstrom": [[11.106, 0.0, 0.0], [0.0, 11.106, 0.0], [0.0, 0.0, 33.734]], "sites_fractional": [["Si", 0.9535, 0.9662, 0.4154], ["Ge", 0.2463, 0.2647, 0.4116], ["Si", 0.9619, 0.4599, 0.4074], ["Ge", 0.2808, 0.7483, 0.4135], ["Si", 0.4869, 0.9616, 0.4225], ["Ge", 0.7423, 0.2585, 0.3969], ["Si", 0.5506, 0.5509, 0.4091], ["Ge", 0.7572, 0.7565, 0.3993], ["Si", 0.1134, 0.3689, 0.3687], ["Ge", 0.3905, 0.1247, 0.3804], ["Si", 0.1187, 0.8703, 0.3793], ["Ge", 0.3913, 0.6275, 0.3671], ["Si", 0.615, 0.3922, 0.3657], ["Ge", 0.8728, 0.1081, 0.3684], ["Si", 0.6119, 0.8804, 0.3698], ["Ge", 0.8898, 0.6214, 0.3672], ["Si", 0.9967, 0.2425, 0.3284], ["Ge", 0.2487, 0.0019, 0.3354], ["Si", 0.0121, 0.7535, 0.3299], ["Ge", 0.2469, 0.4989, 0.3302], ["Si", 0.4985, 0.2491, 0.3306], ["Ge", 0.7397, 0.9962, 0.3273], ["Si", 0.5041, 0.7536, 0.3265], ["Ge", 0.7506, 0.505, 0.3266], ["Si", 0.1223, 0.125, 0.2881], ["Ge", 0.3778, 0.375, 0.2881], ["Si", 0.1223, 0.625, 0.2881], ["Ge", 0.3778, 0.875, 0.2881], ["Si", 0.6223, 0.125, 0.2881], ["Ge", 0.8778, 0.375, 0.2881], ["Si", 0.6223, 0.625, 0.2881], ["Ge", 0.8778, 0.875, 0.2881], ["Si", 0.0027, 0.0, 0.2469], ["Ge", 0.2472, 0.25, 0.2469], ["Si", 0.0027, 0.5, 0.2469], ["Ge", 0.2472, 0.75, 0.2469], ["Si", 0.5027, 0.0, 0.2469], ["Ge", 0.7472, 0.25, 0.2469], ["Si", 0.5027, 0.5, 0.2469], ["Ge", 0.7472, 0.75, 0.2469], ["Si", 0.1223, 0.375, 0.2058], ["Ge", 0.3778, 0.125, 0.2058], ["Si", 0.1223, 0.875, 0.2058], ["Ge", 0.3778, 0.625, 0.2058], ["Si", 0.6223, 0.375, 0.2058], ["Ge", 0.8778, 0.125, 0.2058], ["Si", 0.6223, 0.875, 0.2058], ["Ge", 0.8778, 0.625, 0.2058], ["Si", 0.0027, 0.25, 0.1646], ["Ge", 0.2472, 0.0, 0.1646], ["Si", 0.0027, 0.75, 0.1646], ["Ge", 0.2472, 0.5, 0.1646], ["Si", 0.5027, 0.25, 0.1646], ["Ge", 0.7472, 0.0, 0.1646], ["Si", 0.5027, 0.75, 0.1646], ["Ge", 0.7472, 0.5, 0.1646], ["Si", 0.1223, 0.125, 0.1235], ["Ge", 0.3778, 0.375, 0.1235], ["Si", 0.1223, 0.625, 0.1235], ["Ge", 0.3778, 0.875, 0.1235], ["Si", 0.6223, 0.125, 0.1235], ["Ge", 0.8778, 0.375, 0.1235], ["Si", 0.6223, 0.625, 0.1235], ["Ge", 0.8778, 0.875, 0.1235], ["Si", 0.999, 0.0056, 0.0849], ["Ge", 0.2543, 0.2457, 0.0814], ["Si", 0.006, 0.5012, 0.0802], ["Ge", 0.2445, 0.7482, 0.0826], ["Si", 0.4998, 0.9953, 0.0796], ["Ge", 0.7539, 0.2471, 0.0851], ["Si", 0.4977, 0.5051, 0.0818], ["Ge", 0.7433, 0.7467, 0.0814], ["Si", 0.1348, 0.3742, 0.0406], ["Ge", 0.3887, 0.1279, 0.0355], ["Si", 0.1141, 0.8809, 0.0451], ["Ge", 0.3964, 0.6566, 0.0403], ["Si", 0.6281, 0.3669, 0.046], ["Ge", 0.8937, 0.1408, 0.0429], ["Si", 0.6079, 0.8557, 0.0377], ["Ge", 0.8856, 0.6377, 0.0381], ["Si", 0.0352, 0.2385, 0.998], ["Ge", 0.2235, 0.0161, 0.0047], ["Si", 0.9672, 0.8079, 0.0005], ["Ge", 0.2669, 0.5141, 0.0063], ["Si", 0.5618, 0.2202, 0.0012], ["Ge", 0.7524, 0.0031, 0.0152], ["Si", 0.5956, 0.7231, 0.9803], ["Ge", 0.7419, 0.504, 0.0034], ["O", 0.5547, 0.3962, 0.8955], ["O", 0.2723, 0.6394, 0.4539], ["O", 0.7832, 0.9141, 0.674], ["O", 0.9177, 0.9533, 0.5431], ["O", 0.5489, 0.3275, 0.5047], ["O", 0.7049, 0.8961, 0.5193], ["Si", 0.361, 0.5027, 0.8251], ["Hf", 0.4728, 0.1555, 0.5817], ["Si", 0.0402, 0.0164, 0.7819], ["O", 0.1348, 0.5887, 0.985], ["O", 0.2663, 0.3915, 0.8212], ["O", 0.6232, 0.4215, 0.7131], ["O", 0.1264, 0.9532, 0.5775], ["Si", 0.7438, 0.6381, 0.7398], ["O", 0.1051, 0.2598, 0.7388], ["O", 0.803, 0.6898, 0.8965], ["O", 0.0375, 0.5568, 0.6722], ["Si", 0.254, 0.675, 0.8814], ["O", 0.6524, 0.1105, 0.9894], ["Hf", 0.912, 0.2645, 0.6247], ["O", 0.5029, 0.4847, 0.8173], ["O", 0.1893, 0.4769, 0.7349], ["Hf", 0.0731, 0.0101, 0.8662], ["O", 0.5238, 0.0346, 0.5424], ["O", 0.2309, 0.9919, 0.8907], ["Si", 0.6099, 0.2715, 0.9127], ["O", 0.5554, 0.5439, 0.6519], ["O", 0.0373, 0.3088, 0.6594], ["Si", 0.8113, 0.8561, 0.5499], ["O", 0.0999, 0.0271, 0.7383], ["O", 0.4798, 0.1161, 0.7246], ["O", 0.4062, 0.8637, 0.7975], ["O", 0.9964, 0.4318, 0.7763], ["O", 0.2374, 0.9146, 0.9644], ["O", 0.1228, 0.9193, 0.8069], ["O", 0.9041, 0.9799, 0.7844], ["Hf", 0.2502, 0.7924, 0.7911], ["O", 0.473, 0.2981, 0.7696], ["Hf", 0.6158, 0.4494, 0.604], ["O", 0.681, 0.9516, 0.9145], ["O", 0.745, 0.5204, 0.5723], ["O", 0.2453, 0.1311, 0.6864], ["Si", 0.0639, 0.6216, 0.9458], ["O", 0.4907, 0.4761, 0.5644], ["Si", 0.1856, 0.1422, 0.729], ["O", 0.878, 0.7156, 0.6444], ["Si", 0.6689, 0.2686, 0.4857], ["O", 0.9368, 0.4874, 0.5274], ["O", 0.6484, 0.9199, 0.8053], ["O", 0.1954, 0.7238, 0.8413], ["Si", 0.9193, 0.4039, 0.4888], ["O", 0.1011, 0.7357, 0.6196], ["O", 0.3798, 0.8663, 0.4319], ["O", 0.2882, 0.4085, 0.4309], ["O", 0.9839, 0.0562, 0.4521], ["O", 0.8629, 0.3548, 0.4112], ["Si", 0.0268, 0.0421, 0.5568], ["O", 0.7619, 0.0829, 0.7253], ["O", 0.8272, 0.4661, 0.8753], ["Hf", 0.0352, 0.4131, 0.7084], ["Si", 0.7653, 0.427, 0.692], ["O", 0.7323, 0.7506, 0.9678], ["Hf", 0.6061, 0.405, 0.7792], ["O", 0.5905, 0.9049, 0.7267], ["O", 0.0031, 0.1493, 0.892], ["O", 0.7783, 0.3643, 0.49], ["Hf", 0.7473, 0.9285, 0.7573], ["O", 0.0964, 0.0923, 0.5182], ["O", 0.4014, 0.5415, 0.7143], ["Si", 0.0002, 0.6385, 0.6351], ["Si", 0.0647, 0.155, 0.4768], ["O", 0.6492, 0.2367, 0.4394], ["Si", 0.4383, 0.3858, 0.5311], ["Hf", 0.9236, 0.2971, 0.903], ["Si", 0.5494, 0.0028, 0.9029], ["O", 0.5166, 0.6837, 0.9413], ["O", 0.8523, 0.865, 0.4275], ["O", 0.8257, 0.1409, 0.6508], ["Hf", 0.8621, 0.4411, 0.816], ["O", 0.4006, 0.9446, 0.6805], ["O", 0.6058, 0.0585, 0.6647], ["Si", 0.5375, 0.5464, 0.6985], ["O", 0.3492, 0.5689, 0.8686], ["Hf", 0.5129, 0.5032, 0.9419], ["Si", 0.3011, 0.0253, 0.6577], ["Si", 0.4308, 0.1617, 0.7661], ["Si", 0.3093, 0.9156, 0.9229], ["O", 0.1856, 0.1813, 0.4519], ["Si", 0.8454, 0.8541, 0.636], ["O", 0.951, 0.5339, 0.9346], ["O", 0.7696, 0.3936, 0.6451], ["O", 0.3567, 0.4663, 0.9643], ["O", 0.2355, 0.7193, 0.7371], ["O", 0.5952, 0.5808, 0.9988], ["Si", 0.2839, 0.5819, 0.7403], ["O", 0.9744, 0.4936, 0.4542], ["O", 0.9731, 0.2992, 0.9597], ["O", 0.8006, 0.5666, 0.7021], ["O", 0.9696, 0.9277, 0.631], ["O", 0.754, 0.2541, 0.9101], ["O", 0.9992, 0.7533, 0.9553], ["O", 0.2836, 0.1528, 0.7654], ["O", 0.765, 0.8679, 0.5959], ["O", 0.3766, 0.2695, 0.5522], ["Hf", 0.1164, 0.3157, 0.8002], ["O", 0.5489, 0.1484, 0.8977], ["O", 0.0693, 0.1342, 0.8111], ["O", 0.6995, 0.1379, 0.506], ["O", 0.4843, 0.5211, 0.4505], ["O", 0.7264, 0.4993, 0.9461], ["O", 0.3391, 0.4588, 0.5052], ["O", 0.3224, 0.5973, 0.7887], ["O", 0.3583, 0.0899, 0.6199], ["O", 0.7364, 0.3251, 0.8072], ["O", 0.9797, 0.1573, 0.583], ["O", 0.8786, 0.9194, 0.9825], ["O", 0.1256, 0.1309, 0.9846], ["Si", 0.5113, 0.9495, 0.816], ["O", 0.9942, 0.2792, 0.4866], ["O", 0.6003, 0.6447, 0.7279], ["Si", 0.8734, 0.5751, 0.5596], ["O", 0.8072, 0.7612, 0.7491], ["O", 0.5592, 0.9892, 0.4637], ["Si", 0.5213, 0.9989, 0.6997], ["O", 0.1977, 0.9285, 0.6501], ["O", 0.4796, 0.0869, 0.8033], ["O", 0.4422, 0.969, 0.9341], ["O", 0.9995, 0.3471, 0.846], ["O", 0.8611, 0.3507, 0.7159], ["O", 0.4989, 0.9404, 0.8633], ["Si", 0.3406, 0.5099, 0.4604], ["Hf", 0.8215, 0.8481, 0.9237], ["O", 0.9652, 0.5551, 0.5971], ["O", 0.6577, 0.6437, 0.422], ["O", 0.1467, 0.6171, 0.9072], ["O", 0.7497, 0.5461, 0.779], ["Si", 0.82, 0.5568, 0.9129], ["O", 0.3182, 0.7787, 0.9066], ["O", 0.8583, 0.7161, 0.545], ["Si", 0.1024, 0.8819, 0.6186], ["Si", 0.6213, 0.0123, 0.5077], ["Si", 0.7466, 0.0573, 0.679], ["O", 0.5592, 0.2998, 0.9594], ["O", 0.9557, 0.9033, 0.8886], ["O", 0.5942, 0.2727, 0.5996]]}, "definitions": "The barrier for holes is the channel's valence edge less the insulator's, and that for electrons is the insulator's conduction edge less the channel's. By our own rule, the glass's valence edge passes over one filled level for every 20 anions, which in oxides usually puts it 0.2 to 0.7 eV under the highest, and with nitrogen can put it further. Its conduction edge passes over up to as many empty levels that are spread over fewer than ten atoms.", "run_times": ["r²SCAN and HSE06 on the channel's crystal in our DFT code (8 atoms): 40 s on 16 vCPUs (AMD EPYC).", "melt, quench and vibrations of the glass with PET-MAD, 6 runs (111 atoms): 2,100 to 2,562 s each on 4 vCPUs (AMD EPYC).", "r²SCAN relaxation of the glass in our DFT code, 6 runs (111 atoms): 136 to 384 s each on 16 vCPUs (AMD EPYC, Intel Xeon).", "levels of the glass in our DFT code, once with HSE06 and twice with dielectric-dependent PBE0, 6 runs (111 atoms): 381 to 595 s each on 16 vCPUs (AMD EPYC, Intel Xeon).", "melt and quench of the insulator on the channel with PET-MAD, 10 runs (233 atoms): 739 to 1,615 s each on 16 vCPUs (AMD EPYC, Intel Xeon).", "r²SCAN relaxation of the stack in our DFT code, 10 runs (233 atoms): 182 to 507 s each on 16 vCPUs (AMD EPYC, Intel Xeon)."]}